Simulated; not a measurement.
{"formula": "W4Mn3", "space_group": "P6/mmm", "property": "Bader charges", "method": {"name": "r²SCAN, with Bader's analysis of the density", "program": "our DFT code", "known_error": "In our tests on over 100 crystals, our DFT code's and VASP's mean charges of an element differed by 0.01 e in the median, and by about 0.3 e at most, in perchlorates, where our DFT code's match a calculation with all the electrons."}, "notes": ["Sites are numbered by element in the order of the structure's list, and are given only where an element's atoms differ by 0.05 e or more.", "A Bader charge is not an oxidation state: in a salt it's usually smaller, and in an alloy it also counts how the atoms share the space.", "Our own script averages the atoms' charges, and gives any maximum of the density on a bond between two like atoms of a non-metal or metalloid to those atoms.", "Electrons between the atoms, as in an electride, count as an atom's unless the density has a maximum there.", "The values leave out spin–orbit coupling.", "The remaining notes are on the crystal's structure and ground state.", "r²SCAN can give a metal moments that are too large, or that the real one lacks, and can choose the wrong order."], "caution": "The crystal's structure or ground state is in some doubt; see the notes after the results.", "structure": {"cell": {"a": 4.841, "c": 4.913}, "sites": [["W", "2c", "1/3", "2/3", 0], ["W", "2e", 0, 0, 0.2477], ["Mn", "3g", 0.5, 0, 0.5]], "relaxed_in": "r²SCAN", "starting_structure": "a calculated one from the Alexandria database"}, "values": {"mean_charges_e": {"W": -0.01, "Mn": 0.01}, "charges_of_unlike_sites_e": {"W1": 0.02, "W2": -0.03}, "mean_basin_volumes_Å3": {"W": 16.5, "Mn": 11.3}}, "ground_state": {"method": "r²SCAN", "program": "our DFT code", "energy_above_hull_meV_per_atom": 141, "magnetic_order": "antiferromagnetic"}, "notes_on_the_results": {"notes": ["The remaining notes are on the crystal's structure and ground state.", "In its magnetic order, a distortion strains the crystal by up to 0.3% and shifts atoms by up to 0.07 Å, which is averaged out in the structure that is given."]}, "run_times": {"this_property": ["Our DFT code, r²SCAN single point with Bader charges (14 atoms, 540 k-points, spin-polarised): 95 s on 16 vCPUs (AMD EPYC)."]}}